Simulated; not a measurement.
{"formula": "GaF3", "space_group": "R-3c", "property": "point defect", "of": {"defect": "interstitial H"}, "method": {"name": "HSE06 supercell at one k-point, with the atoms held where r²SCAN left them after a search in PBEsol, and corrected for its size", "program": "VASP 6.6.1, with our DFT code for the band gap and the permittivities, and pydefect 0.10.1 for the correction", "known_error": "Hydrogen's levels were 0.09 eV from measured ones on average in eight semiconductors, though in wide gaps it came out deep where a shallow state is also seen."}, "notes": ["Charges from +1 to −1 were calculated, in a supercell of 64 atoms whose images lie 9.9 Å apart. There, at one mean-value k-point, away from Γ, VASP relaxed ten defect structures with PBEsol, and then, with r²SCAN, the best at each charge that the defect held. A relaxation stops, often at its first step in the second functional, once it is predicted to gain under 4 meV more in the first or 8 meV in the second, and that gain is counted. One that runs out of steps may have up to 50 meV left. The size correction (after Kumagai and Oba) uses a static permittivity of 5.8 to 6.6 by axis.", "Only the nearest neighbours are listed, so longer bonds may be left out.", "The remaining notes are on the crystal's structure and ground state.", "The gap of a halide in r²SCAN is typically 25 to 35% too narrow, by our tests."], "caution": "Some of these results are doubtful; see the notes after them.", "values": {"host_band_gap_eV": 7.75, "stable_charges": null, "transition_levels": [{"charges": "+1/-1", "above_valence_band_eV": null, "below_conduction_band_eV": null}]}, "structure": {"cell": {"a": 4.936, "c": 13.1}, "sites": [["Ga", "6b", 0, 0, 0], ["F", "18e", 0.3805, 0, 0.25]], "relaxed_in": "r²SCAN", "starting_structure": "a measured one from the Crystallography Open Database"}, "ground_state": {"method": "r²SCAN", "program": "our DFT code", "energy_above_hull_meV_per_atom": 0, "magnetic_order": "none"}, "notes_on_the_results": {"notes": ["VASP then ran HSE06 on four of the defect's structures and on the perfect cell, with the atoms held. Those are the states that were stable in r²SCAN or might become so, and the hybrid hasn't tested any other charge. The valence-band top is the perfect cell's highest level, moved by r²SCAN's step from its k-point to the true top, and the gap of 7.7 eV is HSE06's by our DFT code.", "As the Fermi level rises through the gap, the defect's charge seems to go from +1 to −1. (+1/−1) isn't settled: at a charge of 0, the study in r²SCAN, with self-interaction taken out, traps its electron, and the hybrid binds it less than that study does, and by under 0.6 eV if at all, on a structure from that study. Whatever that state's energy, the charges +1 and −1 cross 6.89 eV above the valence-band top and 0.86 eV below the conduction-band bottom, so the donor level is at least that deep. The charge of −1 may not be stable at all, since the state at a charge of 0 may lie lower.", "Counting from the valence-band top, the study from r²SCAN's energies, in the same gap, has (+1/−1) at 6.77 eV.", "At a charge of +1, it has 2 F at 1.14 to 1.18 Å. At a charge of −1, it has 1 Ga at 1.49 Å.", "These further numbers aren't settled. A state at a charge of 0 isn't counted, since a carrier is bound less than in r²SCAN with its self-interaction taken out. If it is counted, then by HSE06's own states, at +1, 0 and −1, the metastable (+1/0) lies 0.11 eV below the conduction-band bottom.", "HSE06 often makes so wide a gap too narrow, by a few tenths of an eV or, in the widest, by over 2 eV, so levels may lie further from one edge or both than is given, and one just inside the true gap may be missed."]}, "run_times": {"this_property": ["Our DFT code, r²SCAN single point (8 atoms, 100 k-points): 3 s on 4 vCPUs (AMD EPYC 9R45).", "Our DFT code, HSE06 single point with band energies (8 atoms, 4×4×4 k-mesh, bands at 2 k-points): 14 s on 16 vCPUs (Intel Xeon).", "Our DFT code, r²SCAN single point with band energies (8 atoms, 6×6×6 k-mesh, bands at 4 k-points): 5 s on 4 vCPUs (Intel Xeon).", "Our DFT code, r²SCAN DFPT Γ-point phonons, permittivity and Born charges with their ground state (8 atoms, 100 k-points, further k-points of its own for the field's response): 25 s on 4 vCPUs (AMD EPYC).", "pydefect, finite-size charge corrections, 16 runs: 2 to 3 s each on 4 vCPUs, summing to 35 s.", "Its runs, timed or not, include those on the perfect crystal, and the semilocal search for the defect's structures."]}}